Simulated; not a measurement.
{"formula": "Cu2CdSnTe3.6Se0.4", "space_group": "I-42m", "property": "random alloy", "of": {"alloy": "Cu2CdSn(Te1-xSex)4", "x": 0.1}, "method": {"name": "r²SCAN+rVV10 on a special quasirandom cell of 80 atoms, at 0 K and without the entropy of mixing; the gap is HSE06's without spin–orbit coupling, self-consistent on one k-point, plus what a dense mesh adds in the end members, and with degenerate band edges averaged", "program": "The DFT code, and icet 4.0 for the arrangement", "known_error": "In our tests on 80 compounds of Cu or Ag, HSE06 missed the measured gap by 0.35 eV on average, and was usually too narrow."}, "notes": ["The cell holds only 4 Se atoms, so it is a rough stand-in for a random alloy, above all for the bowing.", "The distances are means over each shared site's 4 nearest atoms.", "Coordinates of k are in the reciprocal axes of the conventional cell."], "structure": {"cell": {"a": 6.176, "c": 12.222}, "sites": [["Cu", "4d", 0, 0.5, 0.25], ["Cd", "2a", 0, 0, 0], ["Sn", "2b", 0, 0, 0.5], [{"Te": 0.9, "Se": 0.1}, "8i", 0.2477, 0.2477, 0.3582]], "relaxed_in": "r²SCAN+rVV10", "starting_structure": "one between the relaxed Cu2CdSnTe4 and Cu2CdSnSe4, both begun in the structure of Cu2CdSnTe4, which is a calculated one from the Materials Project"}, "values": {"band_gap_eV": 0.67, "band_gap_with_spin_orbit_eV": 0.5, "gap_type": "direct", "valence_top_at": "Γ", "conduction_bottom_at": "Γ", "gaps_to_the_conduction_edge_at_other_points_eV": {"zone-boundary point k = (0.5, 0.5, 0)": 0.73}, "bowing_at_this_x_eV": 0.36, "bowing_with_spin_orbit_eV": 0.29, "end_members_gaps_in_this_structure_eV": {"Cu2CdSnTe4": 0.71, "Cu2CdSnSe4": 0.63}, "mixing_energy_meV_per_atom": 4.5, "interaction_parameter_eV_per_shared_site": 0.1, "formation_energy_eV_per_atom": -0.258, "density_g_per_cm3": 6.05, "volume_Å3_per_atom": 29.14, "volume_above_vegards_law_percent": 0.0, "mean_nearest_neighbour_distances_Å": {"Cu–Te": 2.57, "Cu–Se": 2.43, "Cd–Te": 2.82, "Cd–Se": 2.68, "Sn–Te": 2.79, "Sn–Se": 2.62}}, "ground_state": {"method": "r²SCAN+rVV10", "program": "dft", "energy_above_hull_meV_per_atom": 19}, "notes_on_the_results": {"notes": ["The gap with spin–orbit coupling is HSE06's, less the 0.17 eV that the coupling takes from r²SCAN+rVV10's gap in this cell.", "Among measured and predicted phases the hull is of Cu5Sn2Te7 (C2), CdTe (F-43m), CdSe (P6_3mc) and SnTe (Fm-3m), and lies 15 meV per atom below the end members in this structure, from which the mixing energy is taken.", "The structure is the supercell's average, in Cu2CdSnTe4's symmetry, and the atoms lie up to 0.23 Å from its sites. A learned potential took the relaxation's first steps, and DFT finished it.", "The formation energy is relative to fcc Cu, hcp Cd, grey Sn, trigonal Se and trigonal Te."]}, "run_times": {"this_property": ["r²SCAN+rVV10 single point, 6 runs (8 atoms): from 6 s (75 k-points, light settings) to 16 s (36 k-points, spin-polarised) on 4 vCPUs (AMD EPYC), summing to 62 s.", "r²SCAN+rVV10 relaxation (8 atoms, 75 k-points, 5 steps): 17 s on 4 vCPUs (AMD EPYC).", "r²SCAN+rVV10 single point with band energies, 3 runs (8 atoms, 5×5×5 k-mesh): from 8 s (bands at 7 k-points) to 16 s (bands at 61 k-points) on 4 vCPUs (AMD EPYC), summing to 35 s.", "r²SCAN+rVV10+SOC single point with band energies (8 atoms, 75 k-points, bands at 8 k-points): 18 s on 16 vCPUs (AMD EPYC).", "r²SCAN+rVV10+SOC single point with density of states (8 atoms, 75 k-points, 600-point k-mesh for the density of states): 4.4 min on 4 vCPUs (Intel Xeon 6975P-C).", "The learned potential PET-MAD, first guess at the structure, which DFT may not use (8 atoms): 16 s on 4 vCPUs (AMD EPYC).", "r²SCAN+rVV10 single point, 7 runs (8 atoms): from 16 s (200 k-points, light settings) to 62 s (200 k-points, spin-polarised, light settings) on 4 vCPUs, summing to 3.8 min.", "r²SCAN+rVV10 relaxation, 2 runs: 14 s (8 atoms, 200 k-points, 5 steps) and 4.7 min (80 atoms, 2×2×2 k-mesh, 4 steps) on 16 vCPUs (Intel Xeon).", "r²SCAN+rVV10 single point with band energies, 3 runs: from 13 s (8 atoms, 245 k-points, bands at 105 k-points) to 66 s (80 atoms, 1 k-point, bands at 2 k-points) on 16 vCPUs (Intel Xeon), summing to 1.9 min.", "r²SCAN+rVV10 single point with band energies, 4 runs (8 atoms): from 9 s (10 k-points, bands at 3 k-points) to 35 s (245 k-points, bands at 14 k-points) on 4 vCPUs, summing to 87 s.", "The learned potential PET-MAD, relaxations of the shaken end members, with the choice of their supercell (80 atoms): 51 s on 4 vCPUs (AMD EPYC).", "HSE06 single point with band energies, 4 runs (8 atoms, bands at 3 k-points): from 15 s (75 k-points) to 23 s (10 k-points) on 16 vCPUs, summing to 75 s.", "icet and the learned potential PET-MAD, search for a special quasirandom structure, and its relaxation to start DFT from (80 atoms): 42 s on 4 vCPUs (AMD EPYC).", "r²SCAN+rVV10+SOC single point with band energies, 2 runs (8 atoms, 10 k-points, bands at 3 k-points): 24 to 29 s each on 4 vCPUs.", "r²SCAN+rVV10+SOC single point with band energies (80 atoms, 1 k-point, bands at 1 k-point): 3.3 min on 16 vCPUs (Intel Xeon).", "HSE06 single point with unfolded bands (80 atoms, 1 k-point, bands at 2 k-points): 34 min on 32 vCPUs (Intel Xeon).", "Together these used 22 vCPU-hours.", "Of these, the runs added for a random alloy's supercell (methods run: r²SCAN+rVV10, a learned potential, HSE06, r²SCAN+rVV10+SOC) used 22 vCPU-hours.", "A calculation may also rest on runs that weren't added for it.", "Its runs, timed or not, include those on its pure end members."]}}